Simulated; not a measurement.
{"formula": "MgPtGa4", "space_group": "Cmcm", "property": "optical response and colour of a metal", "method": {"name": "r²SCAN", "program": "dft", "known_error": "In our tests on 21 metals, its reflectance near 633 nm missed the measured one by 4 percentage points in the median, but by 19 to 28 in copper, TiN and AuAl₂, and in an earlier test by 38 in VN."}, "notes": ["The spectrum is that of independent particles, without local fields or spin–orbit coupling. The free electrons' damping isn't calculated, but taken as 0.1 eV. The transitions between bands are smeared by 0.1 eV, and their lifetimes, which would smooth peaks and dips, are left out.", "A reflectance is a flat surface's at normal incidence, and the colour is that of its mirror reflection in daylight. They and ε are means over polarisations. The film is free-standing and has that mean ε, and the sunlight is AM1.5G. The sphere is far smaller than the wavelength, and a value for a range is a mean over photon energy. The dip is the lowest clear local minimum from 390 to 750 nm, and its place is only rough.", "The lowest plasmon is taken as the first energy at which ε₁ rises through zero with an ε₂ under 2, or under 5 if that zero is sharp. The strongest peak of energy loss can lie far higher. Over 8 eV ε₁ often grazes zero, so the plasmon can be many eV wide, and another zero could have counted. Its energy hasn't been tested against measurement."], "values": {"unscreened_plasma_energy_of_free_electrons_eV": 5.43, "least_unscreened_plasma_energy_over_polarisations_eV": 4.46, "polarisation_of_plasmon_and_onset": "along a", "lowest_plasmon_eV": 14.89, "interband_onset_eV": null, "reflectance_percent": {"450 nm": 68, "550 nm": 70, "633 nm": 66, "650 nm": 66}, "permittivity_at_633_nm": {"ε1": -6.2, "ε2": 30}, "dip_in_reflectance": {"wavelength_nm": 660, "reflectance_percent": 66}, "interband_ε2": {"0.5 eV": 94, "0.75 eV": 74, "1 eV": 58, "1.25 eV": 42, "1.5 eV": 30, "2 eV": 30, "3 eV": 15, "5 eV": 6.0}, "plasmonic_quality_−ε1/ε2_at_633_nm": 0.21, "colour_CIELAB": {"L*": 87, "a*": -2, "b*": 0, "C*": 2}, "sunlight_absorbed_by_an_opaque_piece_percent": 29, "daylight_through_a_10_nm_film_percent": 13, "width_of_hyperbolic_range_eV": 0.0, "absorption_of_a_small_sphere_in_water_um2_per_um3": {"400 to 700 nm": 10, "700 to 1350 nm": 3.3}, "mean_interband_ε2_from_800_to_2500_nm": 57}, "structure": {"cell": {"a": 3.784, "b": 14.298, "c": 7.783}, "sites": [["Mg", "4c", 0, 0.3712, 0.25], ["Pt", "4c", 0, 0.7347, 0.25], ["Ga", "4a", 0, 0, 0], ["Ga", "4c", 0, 0.5591, 0.25], ["Ga", "8f", 0, 0.1796, 0.0438]], "relaxed_in": "r²SCAN", "starting_structure": "a calculated one from the Alexandria database"}, "ground_state": {"method": "r²SCAN", "program": "dft", "energy_above_hull_meV_per_atom": 46, "magnetic_order": "none"}, "notes_on_the_results": {"notes": ["The free electrons' plasma energy is 5.43 eV (6.4 along a, 4.5 along b and 5.3 along c). The plasmon is given for light polarised along a, where the crystal conducts best. With the transitions between bands, the lowest plasmon lies at 14.89 eV, where that polarisation's ε₁ rises through zero and ε₂, with the free electrons' part, is 0.55.", "For light polarised along a, the ε₂ of the transitions between bands is already over 1 at 0.3 eV, the lowest energy that is looked at, so no onset is given. A clear window, in which it stays under 1 just above the plasmon, is looked for only where the plasmon lies under 5 eV.", "At 633 nm, by axis, ε is −13 + 27i along a, 9.5 + 37i along b and −15 + 24i along c. Depending on the polarisation, it reflects 68% along a, 60% along b and 70% along c, a contrast of 10 points.", "The absorption of a small sphere of it in water has no strong, clear peak between 0.5 and 5 eV, but rises to 87 μm² per μm³ by 5 eV. The sphere's plasmon needs ε₁ near −3.5 and a small ε₂.", "From 1.43 eV to 2.14 eV, ε₁ is negative for one polarisation and positive for another. But to count as hyperbolic it has to be larger in size than ε₂ in both, and no such range is 0.05 eV wide. Within that stretch it comes nearest at 1.84 eV, where ε is −12 + 28i along a, 9.3 + 33i along b and −18 + 26i along c."]}, "run_times": {"this_property": ["r²SCAN single point with independent-particle optics (12 atoms, 270 k-points, 155 bands, k·p interpolation between the k-points): 2.9 min on 4 vCPUs (AMD EPYC)."]}}